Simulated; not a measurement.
{"formula": "TlAgHfSeS2", "space_group": "P2_1/m", "property": "relaxed structure and formation energy", "method": {"name": "r²SCAN", "program": "our DFT code", "known_error": "On compounds other than oxides and halides in our tests, it missed measured formation enthalpies by 0.06 eV per atom and volumes by 1.6% on average. Its competing phases and elements may have used any of our builds. Put on one zero, their energies agreed within 0.13 meV per atom in nine of ten, but about one magnetic run in fifty ended in another state."}, "notes": ["A learned potential took the relaxation's first steps, and DFT finished it. No distortion of lower symmetry was looked for, except any that an order of spins or orbitals brings, so the crystal may be unstable against one.", "The values with spin–orbit coupling rest on a further run, with no atom moved. All the others leave it out. In our tests on six compounds, our DFT code and VASP differed by 0.01 eV per atom on average in the coupling's effect on the formation energy.", "The hull is built from a list of measured and predicted phases of these elements, in the same method. Most of those were relaxed by a learned potential and then loosely by DFT, which in a few left the potential's cell as it was.", "In our tests the cohesive energies of 22 transition metals missed by 0.4 eV per atom on average, and a compound carries its elements' errors in proportion.", "Without spin–orbit coupling, which lowers free atoms of Tl, Pb, Bi and Po, the cohesive energy is too high.", "A label such as S1 counts that element's sites, in the structure's order.", "Our list of phases has no other structure of this formula, so none was compared.", "r²SCAN puts Cu's and Ag's filled d levels too high, so such a compound's gap is typically 0.6 to 1.1 eV too narrow, and can close."], "structure": {"cell": {"a": 8.354, "b": 3.815, "c": 9.564, "beta": 108.35}, "sites": [["Tl", "2e", 0.2647, 0.25, 0.232], ["Ag", "2e", 0.4368, 0.25, 0.8897], ["Hf", "2e", 0.8193, 0.25, 0.3502], ["Se", "2e", 0.7721, 0.25, 0.0632], ["S", "2e", 0.3711, 0.25, 0.6166], ["S", "2e", 0.9613, 0.25, 0.6331]], "relaxed_in": "r²SCAN", "before_relaxation": {"source": "a calculated one from the Open Quantum Materials Database", "space_group": "P2_1/m", "cell": {"a": 8.113, "b": 3.814, "c": 10.019, "beta": 109.78}, "sites": [["Tl", "2e", 0.2327, 0.25, 0.2046], ["Ag", "2e", 0.4414, 0.25, 0.8882], ["Hf", "2e", 0.8137, 0.25, 0.3518], ["Se", "2e", 0.7831, 0.25, 0.0765], ["S", "2e", 0.3881, 0.25, 0.6279], ["S", "2e", 0.9554, 0.25, 0.6241]]}}, "values": {"formation_energy_eV_per_atom": -1.045, "energy_above_hull_meV_per_atom": 14, "cohesive_energy_eV_per_atom": 4.34, "band_gap_eV": 0.94, "gap_is_direct": false, "least_direct_gap_eV": 1.0, "density_g_per_cm3": 7.28, "volume_Å3_per_atom": 24.11, "magnetic_order": "none", "formation_energy_with_spin_orbit_eV_per_atom": -1.016, "band_gap_with_spin_orbit_eV": 0.93, "least_direct_gap_with_spin_orbit_eV": 0.99, "dimensions_of_bonding": 3, "is_polar": false, "nearest_neighbours_Å": {"Ag–S": 2.49, "Hf–S": 2.57, "Hf–Se": 2.65, "Tl–S": 3.22}, "neighbours": {"Tl": "5 S (2 at 3.22 and 3 at 3.50 Å), 2 Se at 3.34 Å and 2 Ag at 3.61 Å [1 more Se at 3.92 Å]", "Ag": "1 S at 2.49 Å, 3 Se (2 at 2.72 and 1 at 2.77 Å), 2 Ag at 2.79 Å, 2 Hf at 3.22 Å and 2 Tl at 3.61 Å", "Hf": "5 S (2 at 2.57, 1 at 2.59 and 2 at 2.61 Å), 1 Se at 2.65 Å and 2 Ag at 3.22 Å [HfS₅Se octahedron, angles 82 to 103°]", "Se": "1 Hf at 2.65 Å, 3 Ag (2 at 2.72 and 1 at 2.77 Å) and 2 Tl at 3.34 Å", "S1": "1 Ag at 2.49 Å, 2 Hf at 2.57 Å and 3 Tl at 3.50 Å", "S2": "3 Hf (1 at 2.59 and 2 at 2.61 Å) and 2 Tl at 3.22 Å"}, "shortest_distances_of_other_pairs_Å": {"Tl–Tl": 3.81, "Hf–Hf": 3.81}, "lowest_mixture_of_other_formulas": [{"formula": "HfS2", "space_group": "P-3m1", "share_of_atoms": 0.5, "formation_energy_eV_per_atom": -1.804, "structure_is_from": "the Materials Project"}, {"formula": "TlAgSe", "space_group": "Pnma", "share_of_atoms": 0.5, "formation_energy_eV_per_atom": -0.314, "structure_is_from": "the Materials Project"}], "energy_above_that_mixture_meV_per_atom": 14}, "notes_on_the_results": {"notes": ["Through its 2 Se and 5 S, Tl shares faces with 2 Tl, edges with 2 Tl, 3 Ag and 4 Hf, and corners with 3 Ag and 6 Hf. Through its 3 Se and 1 S, Ag shares edges with 3 Tl, 2 Ag and 2 Hf, and corners with 3 Tl, 2 Ag (Ag–Se–Ag 89°) and 1 Hf. Through its 1 Se and 5 S, Hf shares edges with 4 Tl, 2 Ag and 4 Hf, and corners with 6 Tl and 1 Ag.", "The formation energy is relative to hcp Tl, fcc Ag, hcp Hf, trigonal Se and orthorhombic S₈.", "No moments survive from a start with parallel spins.", "The band gap is indirect, from Γ to the zone-boundary point k = (0, 0, 0.5). The least direct gap lies at a point near k = (0.08, 0, −0.25). Here k is in the reciprocal axes of the conventional cell."]}, "run_times": {"relaxation_and_ground_state": ["The learned potential PET-MAD, first guess at the structure, which DFT may not use (12 atoms): 14 s on 4 vCPUs (Intel Xeon).", "Our DFT code, r²SCAN single point, 3 runs (12 atoms): from 17 s (48 k-points) to 38 s (144 k-points) on 4 vCPUs (Intel Xeon), summing to 82 s.", "Our DFT code, r²SCAN relaxation, 2 runs (12 atoms): 16 s (140 k-points, 2 steps) and 20 s (60 k-points, 10 steps) on 16 vCPUs (Intel Xeon).", "Our DFT code, r²SCAN single point with band energies (12 atoms, 80 k-points, bands at 137 k-points): 23 s on 16 vCPUs (Intel Xeon).", "Our DFT code, r²SCAN single point with band energies, 2 runs (12 atoms, 80 k-points): 31 s (bands at 32 k-points) and 31 s (bands at 11 k-points) on 4 vCPUs (Intel Xeon).", "Our DFT code, r²SCAN+SOC single point with band energies (12 atoms, 48 k-points, bands at 16 k-points): 20 s on 16 vCPUs (Intel Xeon).", "Together these used 32 vCPU-minutes."]}}